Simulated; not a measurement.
{"formula": "Ba2Pd2Au", "space_group": "Immm", "property": "optical response and colour of a metal", "method": {"name": "r²SCAN", "program": "dft", "known_error": "In our tests on 21 metals, its reflectance near 633 nm missed the measured one by 4 percentage points in the median, but by 19 to 28 in copper, TiN and AuAl₂, and in an earlier test by 38 in VN."}, "notes": ["The spectrum is that of independent particles, without local fields or spin–orbit coupling. The free electrons' damping isn't calculated, but taken as 0.1 eV. The transitions between bands are smeared by 0.1 eV, and their lifetimes, which would smooth peaks and dips, are left out.", "A reflectance is a flat surface's at normal incidence, and the colour is that of its mirror reflection in daylight. They and ε are means over polarisations. The film is free-standing and has that mean ε, and the sunlight is AM1.5G. The sphere is far smaller than the wavelength, and a value for a range is a mean over photon energy.", "r²SCAN puts the filled d bands of Au too high, so any transitions from them begin too low, in a true metal by some tenths of an eV.", "The lowest plasmon is taken as the first energy at which ε₁ rises through zero with an ε₂ under 2, or under 5 if that zero is sharp. The strongest peak of energy loss can lie far higher. Over 8 eV ε₁ often grazes zero, so the plasmon can be many eV wide, and another zero could have counted. Its energy hasn't been tested against measurement."], "structure": {"cell": {"a": 4.901, "b": 5.758, "c": 9.376}, "sites": [["Ba", "4i", 0, 0, 0.3037], ["Pd", "4g", 0, 0.2529, 0], ["Au", "2b", 0, 0.5, 0.5]], "relaxed_in": "r²SCAN", "starting_structure": "a calculated one from the Alexandria database"}, "values": {"unscreened_plasma_energy_of_free_electrons_eV": 3.21, "least_unscreened_plasma_energy_over_polarisations_eV": 2.19, "polarisation_of_plasmon_and_onset": "along a", "lowest_plasmon_eV": 19.71, "interband_onset_eV": null, "reflectance_percent": {"450 nm": 42, "550 nm": 41, "633 nm": 48, "650 nm": 48}, "permittivity_at_633_nm": {"ε1": 0.26, "ε2": 13}, "interband_ε2": {"0.5 eV": 19, "0.75 eV": 23, "1 eV": 22, "1.25 eV": 16, "1.5 eV": 13, "2 eV": 12, "3 eV": 9.3, "5 eV": 6.5}, "colour_CIELAB": {"L*": 71, "a*": 5, "b*": 1, "C*": 5}, "sunlight_absorbed_by_an_opaque_piece_percent": 53, "daylight_through_a_10_nm_film_percent": 41, "width_of_hyperbolic_range_eV": 0.0, "absorption_of_a_small_sphere_in_water_um2_per_um3": {"400 to 700 nm": 19, "700 to 1350 nm": 7.0}, "mean_interband_ε2_from_800_to_2500_nm": 19}, "ground_state": {"method": "r²SCAN", "program": "dft", "energy_above_hull_meV_per_atom": 37, "magnetic_order": "none"}, "notes_on_the_results": {"notes": ["The free electrons' plasma energy is 3.21 eV (3.7 along a, 3.5 along b and 2.2 along c). The plasmon is given for light polarised along a, where the crystal conducts best. That polarisation's ε₁ first rises through zero at 3.23 eV, but with an ε₂ of 7.8 that is too damped to count as a plasmon. The lowest zero that is sharp, or has little loss, is the plasmon at 19.71 eV. By axis, the lowest plasmons are: none under 8 eV (a zero at 3.23 eV is too damped) along a, 7.96 eV (a zero at 0.74 eV is too damped) along b and none under 8 eV (a zero at 0.50 eV is too damped) along c.", "Up to 8 eV, the mean ε₂ of the transitions between bands has a local peak of 23 at 0.8 eV. For light polarised along a, the ε₂ of the transitions between bands is already over 1 at 0.3 eV, the lowest energy that is looked at, so no onset is given. A clear window, in which it stays under 1 just above the plasmon, is looked for only where the plasmon lies under 5 eV.", "At 633 nm, by axis, ε is −6.2 + 15i along a, −1.6 + 15i along b and 8.6 + 8.5i along c. Depending on the polarisation, it reflects 59% along a, 51% along b and 34% along c, a contrast of 25 points.", "The absorption of a small sphere of it in water has no strong, clear peak between 0.5 and 5 eV, but rises to 82 μm² per μm³ by 5 eV. The sphere's plasmon needs ε₁ near −3.5 and a small ε₂.", "From 0.51 eV to 4.89 eV, ε₁ is negative for one polarisation and positive for another, and that is the widest of several such stretches. But to count as hyperbolic it has to be larger in size than ε₂ in both, and no such range is 0.05 eV wide. Within that stretch it comes nearest at 2.04 eV, where ε is −5.9 + 12i along a, −1.9 + 13i along b and 8.3 + 8.2i along c."]}, "run_times": {"this_property": ["r²SCAN single point with independent-particle optics (5 atoms, 480 k-points, 240-point k-mesh for the optics, 95 bands, k·p interpolation between the k-points): 62 s on 4 vCPUs (AMD EPYC)."]}}